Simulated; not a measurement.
{"formula": "Zr7Rh2Pt2", "space_group": "Imm2", "property": "orbital make-up of the electronic states", "method": {"name": "r²SCAN, with Löwdin's projections of the states", "program": "our DFT code", "known_error": "In our tests on 61 crystals, our DFT code and VASP agreed within 0.05 eV on a centre and 1 point on a share nine times in ten, but another choice of orbitals often changes a share by 10 to 60% of itself, and typically moves a centre by 0.1 eV, or by 0.3 for an early metal's d and 0.7 for a metal's p."}, "notes": ["Our DFT code projects the states on free atoms' orbitals, made orthogonal by Löwdin's method, and our own script averages over energy, so counts and shares are approximate.", "A shell's centre is the mean energy of the middle 80% of its filled states, over all its element's atoms, and its marks are the means around their 10% and 90% points. Its count includes its share of the bonds, so a formally empty shell has one too.", "Energies are from the Fermi level, and states are counted down to −12 eV, or −17 for Zr 4d. A shell may have gaps between its marks, so its centre is a mean and needn't be a level. Weight in a distant band can pull a mark far out, and the centre too.", "Densities of states are of both spins, and are converged to about 5%, except beside narrow peaks and in dips. Those at the Fermi level are averaged over about 0.1 eV, so beside a steep edge they take in its tail.", "The rest of the states lies in shells that aren't named, such as most elements' outer s, or in no orbital, as between the atoms. Most metals' empty p shells aren't projected on, so their neighbours' counts and shares take in part of that weight.", "These states are calculated without spin–orbit coupling, which would split Pt 5d."], "values": {"filled_shells": {"Zr 4d": {"electrons_per_atom": 3.0, "centre_eV": -2.07, "lower_mark_eV": -4.6, "upper_mark_eV": -0.3}, "Rh 4d": {"electrons_per_atom": 8.3, "centre_eV": -3.28, "lower_mark_eV": -4.1, "upper_mark_eV": -2.1}, "Pt 5d": {"electrons_per_atom": 8.8, "centre_eV": -4.19, "lower_mark_eV": -4.8, "upper_mark_eV": -2.7}}, "states_at_the_fermi_level_per_eV_per_atom": 0.89, "mean_states_per_eV_per_atom_in_ranges_from_the_fermi_level": {"−1.5 to 0 eV": 0.82, "−0.3 to 0 eV": 0.93, "0 to 0.3 eV": 0.91, "0 to 1.5 eV": 0.96}, "shares_at_the_fermi_level_percent": {"Zr 4d": 73, "Rh 4d": 5, "Pt 5d": 4, "the rest": 17}, "states_at_the_fermi_level_per_eV_per_atom_of_its_element": {"Zr 4d": 1.02, "Rh 4d": 0.27, "Pt 5d": 0.21}}, "structure": {"cell": {"a": 3.443, "b": 14.273, "c": 9.228}, "sites": [["Zr", "2a", 0, 0, 0], ["Zr", "4d", 0, 0.1172, 0.3985], ["Zr", "4d", 0, 0.3125, 0.6206], ["Zr", "4d", 0, 0.3742, 0.257], ["Rh", "4d", 0, 0.2336, 0.9229], ["Pt", "2a", 0, 0, 0.6386], ["Pt", "2b", 0, 0.5, 0.7426]], "relaxed_in": "r²SCAN", "starting_structure": "a calculated one from the Alexandria database"}, "ground_state": {"method": "r²SCAN", "program": "our DFT code", "energy_above_hull_meV_per_atom": 77, "magnetic_order": "none"}, "notes_on_the_results": {"notes": ["Within 1.5 eV of the Fermi level the density of states, per eV and atom and averaged over about 0.1 eV, is highest (1.27) at −0.40 eV. Within 1.5 eV of the Fermi level it is lowest (0.53) at −1.30 eV."]}, "run_times": {"this_property": ["Our DFT code, r²SCAN single point with density of states (11 atoms, 11×11×11 k-mesh, 20×20×20 k-mesh for the density of states): 3.0 min on 16 vCPUs (AMD EPYC)."]}}